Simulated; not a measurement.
{"formula": "EuPt4Ge12", "space_group": "Im-3", "property": "relaxed structure and formation energy", "method": {"name": "r²SCAN", "program": "dft", "known_error": "On alloys and other crystals with few anions or none in our tests, it missed measured formation enthalpies by 0.05 eV per atom and volumes by 1.5% on average. Its competing phases and elements may have used any of our builds. Put on one zero, their energies agreed within 0.13 meV per atom in nine of ten, but about one magnetic run in fifty ended in another state."}, "notes": ["A learned potential took the relaxation's first steps, and DFT finished it. No distortion of lower symmetry was looked for, except any that an order of spins or orbitals brings, so the crystal may be unstable against one.", "The values with spin–orbit coupling rest on a further run, with no atom moved and the spins started along c. All the others leave it out.", "The hull is built from a list of measured and predicted phases of these elements, in the same method. Most of those were relaxed by a learned potential and then loosely by DFT, which in a few left the potential's cell as it was.", "In our tests the cohesive energies of 22 transition metals missed by 0.4 eV per atom on average, and a compound carries its elements' errors in proportion.", "The states at the Fermi level are averaged over about 0.1 eV.", "The formation energy is relative to distorted bcc Eu (antiferromagnetic in r²SCAN), fcc Pt and diamond Ge.", "Our list of phases has no other structure of this formula, so none was compared.", "r²SCAN puts Eu's filled 4f levels too high, which narrows the gap of a compound of divalent Eu or closes it, and its volume can be 5% too small.", "r²SCAN can choose the wrong magnetic order in a metal."], "caution": "Some of these results are doubtful; see the notes after them.", "structure": {"cell": {"a": 8.66}, "sites": [["Eu", "2a", 0, 0, 0], ["Pt", "8c", 0.25, 0.25, 0.25], ["Ge", "24g", 0, 0.1499, 0.3541]], "relaxed_in": "r²SCAN", "before_relaxation": {"source": "a calculated one from the Materials Project", "space_group": "Im-3", "cell": {"a": 8.818}, "sites": [["Eu", "2a", 0, 0, 0], ["Pt", "8c", 0.25, 0.25, 0.25], ["Ge", "24g", 0, 0.151, 0.3535]]}}, "values": {"formation_energy_eV_per_atom": -0.366, "energy_above_hull_meV_per_atom": 24, "cohesive_energy_eV_per_atom": 4.57, "band_gap_eV": 0.0, "states_at_fermi_level_per_eV_per_atom": 0.53, "unenhanced_sommerfeld_coefficient_mJ_per_K2_per_mol_of_atoms": 1.24, "density_g_per_cm3": 9.22, "volume_Å3_per_atom": 19.1, "magnetic_order": "antiferromagnetic", "kind_of_order_is_decided_in_this_method": true, "net_moment_μB_per_formula_unit": 0.0, "formation_energy_with_spin_orbit_eV_per_atom": -0.362, "band_gap_with_spin_orbit_eV": 0.0, "states_at_fermi_level_with_spin_orbit_per_eV_per_atom": 0.53, "dimensions_of_bonding": 3, "is_polar": false, "nearest_neighbours_Å": {"Pt–Ge": 2.5, "Eu–Ge": 3.33}, "neighbours": {"Eu": "12 Ge at 3.33 Å", "Pt": "6 Ge at 2.50 Å [octahedron, angles 82 to 98°]", "Ge": "2 Pt at 2.50 Å, 2 Ge at 2.53 and 2.60 Å and 1 Eu at 3.33 Å [4 more Ge at 3.28 Å]"}, "shortest_distances_of_other_pairs_Å": {"Eu–Pt": 3.75}, "lowest_mixture_of_other_formulas": [{"formula": "Pt2Ge3", "space_group": "Pnma", "share_of_atoms": 0.368, "formation_energy_eV_per_atom": -0.408, "structure_is_from": "the Materials Project"}, {"formula": "Ge", "share_of_atoms": 0.338}, {"formula": "Eu2Pt3Ge5", "space_group": "Ibam", "share_of_atoms": 0.294, "formation_energy_eV_per_atom": -0.817, "structure_is_by_analogy": true}], "energy_above_that_mixture_meV_per_atom": 24}, "measured": ["The measured magnetic order is antiferromagnetic, down to 0.48 K, by magnetic susceptibility, on a polycrystal (Nicklas et al., arXiv:1007.3844, 2010).", "The measured Néel temperature is 1.78 K, by specific heat, on a polycrystal (Nicklas et al., arXiv:1007.3844, 2010).", "The measured effective moment of the f ion is about 7.9 μB, fitted from 50 to 300 K, from a Curie–Weiss fit, on a polycrystal (Jeon et al., Physical Review B, 2017).", "A real order can be non-collinear, or repeat over a longer distance than any of the few arrangements that are calculated.", "Measured: Sommerfeld coefficient 12.9 mJ/(K²·mol of atoms) (filled skutterudite).", "Measured: band gap 0 eV (filled skutterudite, a metal, no gap)."], "notes_on_the_results": {"notes": ["The relaxed crystal is itself among the listed phases, one from the Materials Project, and the Materials Project or the COD lists a sample in its space group.", "A non-collinear magnetic order, of which none was calculated, is likely to be lower."]}, "run_times": {"relaxation_and_ground_state": ["r²SCAN single point (17 atoms, 3×3×3 k-mesh, spin-polarised): 12 s on 4 vCPUs (AMD EPYC).", "r²SCAN single point, 5 runs (spin-polarised): from 9 s (17 atoms, 6×6×6 k-mesh, light settings) to 76 s (34 atoms, 128 k-points) on 16 vCPUs, summing to 2.8 min.", "r²SCAN relaxation (17 atoms, 5×5×5 k-mesh, spin-polarised, 5 steps): 12 s on 16 vCPUs (AMD EPYC).", "r²SCAN single point with band energies (34 atoms, 128 k-points, bands at 125 k-points, spin-polarised): 3.0 min on 16 vCPUs (AMD EPYC).", "r²SCAN single point with density of states (34 atoms, 32 k-points, 256-point k-mesh for the density of states, spin-polarised): 76 s on 16 vCPUs (AMD EPYC).", "r²SCAN+SOC single point with density of states (34 atoms, 32 k-points, 256-point k-mesh for the density of states): 4.5 min on 16 vCPUs (AMD EPYC).", "Together these used 3.2 vCPU-hours."]}}